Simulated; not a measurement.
{"formula": "BaSeO3", "space_group": "P2_1/m", "property": "phonon spectrum", "method": {"name": "harmonic phonons by finite displacements in r²SCAN", "program": "The DFT code for the forces and phonopy 4.13 for the interpolation, with our own scripts for the force constants and sums", "known_error": "In our tests of r²SCAN on insulators without moments, the highest optical frequency at Γ, without any longitudinal shift, was typically 1.3% from the measured one (91 crystals) and the entropy at 298 K 1.2% (62), with nine in ten within about 6 and 4%, but one soft polar mode was 30% too low."}, "notes": ["The force constants are from frozen waves at 10 distinct wavevectors, on a superlattice that is at least 14 Å across.", "The LO–TO splitting is from Born charges and ε∞ found by perturbation theory with r²SCAN.", "The optical frequencies at Γ are without the shift of the longitudinal modes.", "The sums over the modes are given whether or not the crystal survives to each temperature, and leave out anharmonicity and thermal expansion.", "An instability between the calculated wavevectors could be missed, as could a weak one to a uniform strain.", "The Debye temperature is that of a Debye spectrum with the same mean frequency, and can lie far from the usual one, which rests on the sound waves.", "The dispersion's lines are in the reciprocal axes of the conventional cell, and run from Γ up to the wave that doubles the primitive cell. A point with * is interpolated, which is least sure for the lowest branches, and can make a real mode imaginary. At ζ = 0 the longitudinal modes have their shift for that direction.", "Wavevectors q are in the reciprocal axes of the conventional cell.", "The remaining notes are on the crystal's structure and ground state.", "The gap in r²SCAN is typically 20 to 30% too narrow, by our tests."], "structure": {"cell": {"a": 4.71, "b": 5.658, "c": 6.866, "beta": 107.11}, "sites": [["Ba", "2e", 0.1566, 0.25, 0.292], ["Se", "2e", 0.4322, 0.25, 0.838], ["O", "2e", 0.8069, 0.25, 0.8808], ["O", "4f", 0.3236, 0.017, 0.6768]], "relaxed_in": "r²SCAN", "starting_structure": "a calculated one from the Materials Project"}, "values": {"has_imaginary_modes": false, "highest_frequency_cm-1": 814, "optical_frequencies_at_gamma_cm-1": [70, 70, 91, 91, 100, 111, 120, 129, 132, 153, 157, 172, 191, 192, 206, 363, 368, 379, 392, 429, 443, 708, 721, 731, 732, 793, 803], "highest_longitudinal_frequency_at_gamma_cm-1": 814, "frequencies_at_zone_boundary_cm-1": {"q = (0, 0, 1/2)": [46, 46, 48, 51, 86, 87, 97, 102, 108, 122, 128, 151, 156, 157, 172, 186, 191, 215, 364, 368, 382, 388, 450, 461, 712, 728, 737, 738, 804, 810], "q = (0, 1/2, 0)": [57, 57, 72, 72, 93, 93, 100, 100, 109, 109, 130, 130, 171, 171, 197, 197, 207, 207, 366, 366, 385, 385, 437, 437, 720, 720, 779, 779, 794, 794], "q = (1/2, 1/2, 1/2)": [59, 59, 68, 68, 91, 91, 111, 111, 123, 123, 130, 130, 164, 164, 172, 172, 199, 199, 376, 376, 394, 394, 438, 438, 735, 735, 745, 745, 801, 801], "q = (1/2, 0, 0)": [64, 74, 74, 78, 80, 94, 100, 118, 128, 129, 133, 139, 144, 153, 173, 175, 181, 193, 360, 364, 384, 402, 438, 464, 723, 723, 731, 776, 801, 806], "q = (1/2, 1/2, 0)": [65, 65, 81, 81, 86, 86, 113, 113, 122, 122, 132, 132, 166, 166, 167, 167, 192, 192, 376, 376, 393, 393, 441, 441, 736, 736, 750, 750, 800, 800], "q = (0, 1/2, 1/2)": [66, 66, 76, 76, 87, 87, 98, 98, 120, 120, 129, 129, 173, 173, 195, 195, 209, 209, 364, 364, 377, 377, 443, 443, 719, 719, 769, 769, 800, 800], "q = (1/2, 0, 1/2)": [67, 70, 72, 73, 82, 97, 101, 111, 121, 131, 135, 138, 144, 150, 158, 170, 191, 213, 359, 366, 385, 404, 445, 459, 720, 727, 742, 751, 803, 806]}, "dispersion_cm-1": {"(ζ, 0, 0)": {"ζ = 0": [0, 0, 0, 70, 70, 91, 91, 100, 111, 121, 132, 152, 153, 157, 172, 191, 192, 237, 363, 368, 379, 408, 434, 443, 708, 731, 732, 793, 798, 803], "ζ = 1/4*": [42, 46, 70, 78, 87, 90, 94, 95, 111, 124, 130, 149, 150, 153, 172, 182, 185, 218, 364, 365, 384, 405, 436, 454, 712, 731, 732, 785, 797, 807], "ζ = 1/2": [64, 74, 74, 78, 80, 94, 100, 118, 128, 129, 133, 139, 144, 153, 173, 175, 181, 193, 360, 364, 384, 402, 438, 464, 723, 723, 731, 776, 801, 806]}, "(0, ζ, 0)": {"ζ = 0": [0, 0, 0, 70, 70, 91, 100, 111, 117, 120, 129, 132, 154, 157, 191, 192, 206, 213, 368, 376, 379, 392, 429, 443, 721, 731, 732, 789, 793, 803], "ζ = 1/4*": [25, 42, 59, 76, 84, 87, 99, 100, 115, 120, 128, 129, 161, 171, 192, 194, 205, 211, 367, 369, 385, 388, 431, 442, 718, 728, 751, 788, 794, 800], "ζ = 1/2": [57, 57, 72, 72, 93, 93, 100, 100, 109, 109, 130, 130, 171, 171, 197, 197, 207, 207, 366, 366, 385, 385, 437, 437, 720, 720, 779, 779, 794, 794]}, "(0, 0, ζ)": {"ζ = 0": [0, 0, 0, 70, 70, 91, 91, 100, 111, 124, 132, 153, 157, 172, 174, 191, 192, 214, 363, 368, 379, 397, 443, 464, 708, 731, 732, 739, 803, 812], "ζ = 1/4*": [24, 26, 51, 63, 66, 88, 99, 102, 109, 125, 127, 154, 158, 164, 171, 189, 191, 215, 363, 368, 380, 393, 446, 463, 710, 730, 734, 739, 803, 812], "ζ = 1/2": [46, 46, 48, 51, 86, 87, 97, 102, 108, 122, 128, 151, 156, 157, 172, 186, 191, 215, 364, 368, 382, 388, 450, 461, 712, 728, 737, 738, 804, 810]}}, "density_of_states": {"bin_width_cm-1": 50, "percent_of_modes": [2, 20, 18, 16, 3, 0, 0, 12, 6, 2, 0, 0, 0, 0, 9, 6, 4]}, "mean_frequency_cm-1": 306, "mean_frequency_by_element_cm-1": {"Ba": 95, "Se": 254, "O": 394}, "debye_temperature_of_the_mean_frequency_K": 588, "widest_gap_cm-1": 233, "branch_groups": [{"branches": 18, "range_cm-1": [0, 237], "kinetic_energy_percent": {"O": 43, "Ba": 33, "Se": 24}}, {"branches": 4, "range_cm-1": [359, 412], "kinetic_energy_percent": {"O": 91}}, {"branches": 2, "range_cm-1": [429, 475], "kinetic_energy_percent": {"O": 79, "Se": 21}}, {"branches": 6, "range_cm-1": [708, 814], "kinetic_energy_percent": {"O": 83, "Se": 17}}], "zero_point_energy_meV_per_atom": 57.0, "vibrational_free_energy_meV_per_atom": {"50 K": 56, "100 K": 53, "200 K": 37, "298 K": 13, "600 K": -98, "1000 K": -301}, "vibrational_entropy_J_per_K_mol_atoms": {"50 K": 3.3, "100 K": 9.7, "200 K": 19.8, "298 K": 27.2, "600 K": 42.5, "1000 K": 54.7}, "isochoric_heat_capacity_J_per_K_mol_atoms": {"50 K": 6.4, "100 K": 12.0, "200 K": 17.2, "298 K": 20.0, "600 K": 23.3, "1000 K": 24.3}, "isochoric_specific_heat_at_298_K_J_per_g_K": 0.378, "mean_on_site_force_constant_N_per_m": {"Ba": 85, "Se": 583, "O": 207}, "rms_displacement_along_one_axis_at_298_K_Å": {"Ba": 0.099, "Se": 0.096, "O": 0.123}, "rms_displacement_along_one_axis_at_0_K_Å": {"Ba": 0.039, "Se": 0.041, "O": 0.067}, "rms_displacement_by_axis_at_298_K_Å": {"Ba": {"a": 0.092, "b": 0.102, "c": 0.103}, "Se": {"a": 0.092, "b": 0.101, "c": 0.094}, "O": {"a": 0.115, "b": 0.123, "c": 0.134}}}, "measured": ["Measured: standard entropy 145.59 J/(mol K) (298.15 K, derived from Gibbs energy and enthalpy).", "Measured: standard entropy 145.6 J/(mol K) (single crystal, 298 K, derived from solubility and formation enthalpy)."], "ground_state": {"method": "r²SCAN", "program": "dft", "energy_above_hull_meV_per_atom": 0, "magnetic_order": "none"}, "notes_on_the_results": {"notes": ["The zone's boundary is listed only where a wave doubles the cell. The softest mode there has 75% of its kinetic energy on Ba, 14% on Se and 12% on O, and moves the atoms mostly along b. Ba moves furthest."]}, "run_times": {"this_property": ["r²SCAN single point, 78 runs: from 12 s (10 atoms, 64 k-points) to 38 s (20 atoms, 32 k-points) on 4 vCPUs (AMD EPYC), summing to 30 min.", "r²SCAN single point, 30 runs (40 atoms, 16 k-points): 12 to 22 s each on 16 vCPUs (AMD EPYC), summing to 7.6 min.", "r²SCAN DFPT permittivity and Born charges with their ground state (10 atoms, 60 k-points, further k-points of its own for the field's response): 9 s on 16 vCPUs (AMD EPYC).", "phonopy, phonon spectrum and thermal properties from given force constants (10 atoms): 3 s on 4 vCPUs (AMD EPYC).", "phonopy, phonon density of states from given force constants (10 atoms): 2 s on 4 vCPUs (AMD EPYC).", "phonopy, phonon dispersion from given force constants (10 atoms): 1 s on 4 vCPUs (AMD EPYC).", "Together these used 4.1 vCPU-hours."]}}